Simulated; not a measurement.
{"formula": "Ba2Zn3Al5", "space_group": "P-4m2", "property": "Bader charges", "method": {"name": "r²SCAN, with Bader's analysis of the density", "program": "our DFT code", "known_error": "In our tests on over 100 crystals, our DFT code's and VASP's mean charges of an element differed by 0.01 e in the median, and by about 0.3 e at most, in perchlorates, where our DFT code's match a calculation with all the electrons."}, "notes": ["Sites are numbered by element in the order of the structure's list, and are given only where an element's atoms differ by 0.05 e or more.", "A Bader charge is not an oxidation state: in a salt it's usually smaller, and in an alloy it also counts how the atoms share the space.", "Our own script averages the atoms' charges, and gives any maximum of the density on a bond between two like atoms of a non-metal or metalloid to those atoms.", "Electrons between the atoms, as in an electride, count as an atom's unless the density has a maximum there."], "structure": {"cell": {"a": 4.5, "c": 11.233}, "sites": [["Ba", "2g", 0, 0.5, 0.2467], ["Zn", "1a", 0, 0, 0], ["Zn", "2g", 0, 0.5, 0.8768], ["Al", "1b", 0.5, 0.5, 0], ["Al", "1c", 0.5, 0.5, 0.5], ["Al", "1d", 0, 0, 0.5], ["Al", "2g", 0, 0.5, 0.6368]], "relaxed_in": "r²SCAN", "starting_structure": "a calculated one from the Alexandria database"}, "values": {"mean_charges_e": {"Ba": 1.15, "Zn": -0.61, "Al": -0.1}, "charges_of_unlike_sites_e": {"Zn1": -0.22, "Zn2": -0.8, "Al1": 0.45, "Al2": -0.18, "Al3": -0.18, "Al4": -0.29}, "mean_basin_volumes_Å3": {"Ba": 26.5, "Zn": 22.3, "Al": 21.5}}, "ground_state": {"method": "r²SCAN", "program": "our DFT code", "energy_above_hull_meV_per_atom": 30, "magnetic_order": "none"}, "notes_on_the_results": {"notes": ["The remaining notes are on the crystal's structure and ground state.", "Another structure of this formula, one from Alexandria in space group Ibam, lies 16 meV per atom below the crystal."]}, "run_times": {"this_property": ["Our DFT code, r²SCAN single point with Bader charges (10 atoms, 384 k-points): 25 s on 4 vCPUs (AMD EPYC)."]}}